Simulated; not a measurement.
{"formula": "ZrTa2Ru3", "space_group": "P4/mmm", "property": "electric field gradients and quadrupole couplings", "method": {"name": "r²SCAN", "program": "dft", "known_error": "In our tests on 74 crystals, none a known magnet or with a U, 83 quadrupole couplings lay typically 10% from the measured ones, but small ones can be far off, and in four salts with nearly degenerate d orbitals Fe's Mössbauer splittings were mostly 1.6 to 3 times too large."}, "notes": ["Spin–orbit coupling is left out, which can move the gradients at and beside Ta. In our tests it moved some heavy elements' by next to nothing, and Bi's in Bi₂Se₃ by over half.", "The gradients are those of the magnetic state, whose order, uneven filling of the orbitals or slight distortion can give a site a gradient or an asymmetry that the structure's symmetry forbids. An NQR line leaves out the hyperfine field of that order, which would split it."], "caution": "Some of these results are doubtful; see the notes after them.", "values": {"sites": null}, "structure": {"cell": {"a": 3.115, "c": 10.144}, "sites": [["Zr", "1a", 0, 0, 0], ["Ta", "2g", 0, 0, 0.3368], ["Ru", "1d", 0.5, 0.5, 0.5], ["Ru", "2h", 0.5, 0.5, 0.1914]], "relaxed_in": "r²SCAN", "starting_structure": "a calculated one from the Alexandria database"}, "ground_state": {"method": "r²SCAN", "program": "dft", "energy_above_hull_meV_per_atom": 46, "magnetic_order": "antiferromagnetic"}, "notes_on_the_results": {"notes": ["The gradients are for atoms at rest. Vzz is the tensor's principal value of largest size, in 10²¹ V/m², and η its asymmetry. C_Q is the size of eQVzz/h, for ¹⁰¹Ru, which has spin 5/2 and Q = +460 mb (Stone, IAEA, INDC(NDS)-0833, 2021). A site's number counts its element's sites in the structure's order. None is given as a value, since a gradient at Ru didn't settle.", "At Ru1, Vzz = −2.37 along c and η = 0, so ¹⁰¹Ru has C_Q = 26.4 MHz and its highest NQR line at 7.92 MHz. A coarser mesh of k-points changes it by 5%.", "The gradient at Ru2 didn't settle, since its Vzz of about −0.59 changes by 0.18 on a coarser mesh of k-points.", "By Löwdin's projections, Ru1's d orbitals hold 7.34 electrons, and dxy + dx²−y² − (dxz + dyz)/2 − dz² is −0.01, with z along the axis of Vzz. These counts move charge from anions to cations, so they compare only between sites with like neighbours, and to about 0.03 electron. A positive imbalance makes Vzz more positive, but uneven p orbitals, which aren't counted, often outweigh it.", "Vzz at other sites: Zr −4.15, Ta +3.82.", "At another element's site that isn't called unsure, a coarser mesh of k-points may change the gradient by up to a quarter, or by 0.04 × 10²¹ V/m² where it is small.", "The remaining notes are on the crystal's structure and ground state.", "Only some starts reach its moments, and DFT often gives such a metal moments that the real one lacks, so this one's may not be real."]}, "run_times": {"this_property": ["r²SCAN single point with electric field gradients, 2 runs (12 atoms, spin-polarised): 22 s (484 k-points) and 48 s (968 k-points) on 16 vCPUs (AMD EPYC).", "r²SCAN single point (12 atoms, 484 k-points, spin-polarised): 28 s on 16 vCPUs (AMD EPYC).", "Together these used 26 vCPU-minutes."]}}